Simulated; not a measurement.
{"formula": "NaClO3", "space_group": "P2_13", "property": "the electronic and static permittivities, Born charges and optical vibrations at Γ", "method": {"name": "the dielectric response, starting from the crystal as relaxed in r²SCAN+D4", "program": "our DFT code", "run_in": "r²SCAN+D4", "as_run": ["Our DFT code calculated the response to a field by perturbation theory in r²SCAN, and the vibrations at Γ from displacements in r²SCAN+D4, for the relaxed crystal."], "by_quantity": ["birefringence: r²SCAN, of the electrons alone, at long wavelengths; in size", "electronic permittivity: r²SCAN", "refractive index: r²SCAN, of the electrons alone, at long wavelengths"], "in_general": "Perturbation theory gives the electronic permittivity and, except in most magnets, the Born charges. Where it can't take the ground state's functional, another stands in. Harmonic vibrations give the ions' part. Against measurements, r²SCAN's electronic permittivity was typically 5% off (HSE06's 2%), at worst 31% high or 66% low, and the top frequency 3%. Across 120 crystals, r²SCAN's static permittivity was typically 4% off below 20, and 21% above. Our DFT code gives the electrons' response and force constants. A repeat uses VASP. Our own scripts take slopes where runs give only forces or Berry phases, impose symmetry and sum rules, find the modes, and apply Gonze and Lee's formulas."}, "notes": ["Our DFT code calculated the response to a field by perturbation theory in r²SCAN, and the vibrations at Γ from displacements in r²SCAN+D4, for the relaxed crystal."], "structure": {"cell": {"a": 6.503}, "sites": [["Na", "4a", 0.0694, 0.0694, 0.0694], ["Cl", "4a", 0.4147, 0.4147, 0.4147], ["O", "12b", 0.0007, 0.2003, 0.4059]], "relaxed_in": "r²SCAN+D4", "starting_structure": "a measured one from the Crystallography Open Database"}, "values": {"electronic_permittivity": "2.34 (in r²SCAN)", "static_permittivity": 5.0, "refractive_index": "1.531 (in r²SCAN)", "birefringence": "0 (in r²SCAN)", "lowest_optical_vibration_at_Γ_in_cm⁻¹": 71, "highest_vibration_at_Γ_without_the_longitudinal_shift_in_cm⁻¹": 995, "highest_vibration_at_Γ_with_the_longitudinal_shift_in_cm⁻¹": 1039}, "notes_on_the_results": {"notes": ["Electronic permittivity ε∞, with the ions held: 2.34. Well below the gap and above the vibrations, the mean gives a refractive index of 1.531.", "Born charges in e, as means over directions: Na +1.14, Cl +2.27 (principal values +1.34, +2.74 and +2.74), O −1.14 (principal values −2.02, −0.74 and −0.66).", "Static permittivity, with the ions free and the cell held: 5.03. Of the 2.68 that the ions add to the mean, 0.97 comes from the vibration at 157 cm⁻¹ (kinetic energy 46% O and 45% Na), 0.56 from that at 80 cm⁻¹ (54% O, 28% Na and 18% Cl) and 0.32 from that at 224 cm⁻¹ (48% Na and 42% O). The polar vibrations' mean frequency, weighted by what each adds and taken over inverse squares, is 136 cm⁻¹.", "Optical vibrations at Γ, without the longitudinal shift, run from 71 to 995 cm⁻¹, and number 57. The lowest one's kinetic energy is 49% O, 28% Cl and 22% Na, and the highest one's 62% O and 37% Cl. With the field that a long polar wave brings, the highest frequency in any direction is 1039 cm⁻¹."]}, "run_times": {"this_calculation": ["Our DFT code, r²SCAN+D4 finite-difference Γ-point phonons with their ground state (20 atoms, 32 k-points): 1.9 min on 16 vCPUs (AMD EPYC).", "Our DFT code, r²SCAN DFPT permittivity and Born charges with their ground state (20 atoms, 32 k-points): 24 s on 16 vCPUs (AMD EPYC).", "Together these used 37 vCPU-minutes."]}}